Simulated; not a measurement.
{"formula": "CsMnCl3·2H2O", "space_group": "Pcca", "property": "electronic permittivity and Born charges", "method": {"name": "HSE06 perturbation theory, with the ions held, on the structure from r²SCAN+U (U = 1.7 eV on Mn), in its magnetic order", "program": "dft", "known_error": "In our tests of HSE06 on 15 magnetic insulators, beside four in which it gave no value or didn't finish, the electronic permittivity was typically 6% from the measured one, and no crystal's mean error was much over 10%, except in two compounds of Eu, whose values were 20 and 51% too high, but no tested crystal was molecular or hydrogen-bonded."}, "notes": ["The indices and the reflectance, at normal incidence, hold well below the gap and above the vibrations, and the polarisability is by Clausius and Mossotti's relation. A single permittivity is a mean over directions, and the single index and the reflectance follow from the mean electronic permittivity. The principal indices are listed lowest first, and the birefringence is their spread.", "Tensors have x along a and y in the plane of a and b, and a Born tensor is that of the atom at its site's listed position, with a row for each direction of the field. An element's sites are numbered in the structure's order.", "The structure's stability wasn't tested in HSE06.", "The remaining notes are on the crystal's structure and ground state.", "In our tests on five chlorides and bromides, the gap in r²SCAN with a U was up to 1.5 eV too narrow.", "r²SCAN+U can choose the wrong magnetic order, or give one to a crystal that really has none."], "values": {"electronic_permittivity": 2.62, "refractive_index": 1.62, "principal_refractive_indices": [1.578, 1.617, 1.658], "birefringence": 0.08, "reflectance_below_the_gap": 0.056, "electronic_polarisability_Å3_per_formula_unit": 15.9, "electronic_permittivity_tensor": [[2.75, 0, 0], [0, 2.49, 0], [0, 0, 2.61]], "born_charges_e": [{"site": "Cs", "mean": 1.33, "tensor": [[1.28, -0.1, 0], [-0.13, 1.47, 0], [0, 0, 1.24]]}, {"site": "Mn", "mean": 2.28, "tensor": [[2.52, 0, -0.11], [0, 2.08, 0], [0.09, 0, 2.23]]}, {"site": "O", "mean": -1.18, "tensor": [[-1.38, 0.13, 0.16], [0.11, -1.01, 0.24], [0.19, 0.23, -1.14]]}, {"site": "H1", "mean": 0.59, "tensor": [[0.51, 0.08, -0.31], [0.11, 0.36, -0.13], [-0.35, -0.14, 0.89]]}, {"site": "H2", "mean": 0.58, "tensor": [[1.1, -0.16, -0.02], [-0.17, 0.36, 0.02], [-0.04, 0.03, 0.29]]}, {"site": "Cl1", "mean": -1.15, "tensor": [[-1.66, -0.17, 0], [-0.21, -0.91, 0], [0, 0, -0.89]]}, {"site": "Cl2", "mean": -1.22, "tensor": [[-1.29, 0.09, 0], [0.07, -1.02, 0.17], [-0.03, 0.18, -1.34]]}]}, "structure": {"cell": {"a": 9.053, "b": 7.314, "c": 11.481}, "sites": [["Cs", "4d", 0.25, 0, 0.1482], ["Mn", "4c", 0, 0.4711, 0.25], ["O", "8f", 0.0705, 0.312, 0.87], ["H", "8f", 0.0227, 0.3069, 0.9462], ["H", "8f", 0.1766, 0.3016, 0.8847], ["Cl", "4e", 0.25, 0.5, 0.1499], ["Cl", "8f", 0.0896, 0.2268, 0.3915]], "relaxed_in": "r²SCAN+U (U = 1.7 eV on Mn)", "starting_structure": "a measured one from the Crystallography Open Database"}, "ground_state": {"method": "r²SCAN+U", "program": "dft", "energy_above_hull_meV_per_atom": 0, "magnetic_order": "antiferromagnetic"}, "run_times": {"this_property": ["HSE06 single point (44 atoms, 4 k-points, spin-polarised): 84 s on 16 vCPUs (AMD EPYC).", "HSE06 DFPT permittivity and Born charges with their ground state (44 atoms, 4 k-points, further k-points of its own for the field's response, spin-polarised): 7.5 min on 32 vCPUs (AMD EPYC).", "Together these used 4.4 vCPU-hours."]}}